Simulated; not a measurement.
{"material": "amorphous Si₅₇H₃₀N₁₃ at 2.088 g/cm³", "nominal_atomic_percent": {"H": 30.0, "N": 13.0, "Si": 57.0}, "how_its_cells_were_made": "Learned potentials (NEPs) cooled 6 melts of about 129 atoms (starting temperature 2800 to 3100 K) at 6.2 to 26 K/ps, at the stated density. Of several coolings of each, the amorphous one of lowest energy was annealed by the learned potential PET-MAD. The amorphous ones were 6 from NEP89. VASP, in r²SCAN+rVV10 without spin, then relaxed each glass's atoms at 0 K. Springs hindered gas molecules from forming while it was hot. The density is an input. So fast a quench leaves far more dangling bonds than a real film has, and the composition may really crystallise or unmix.", "cell": "Number 6 of 6. One cell's values scatter about the glass's.", "atoms_in_the_cell": {"H": 38, "N": 16, "Si": 72}, "structure": {"method": "A learned potential's quench, last relaxed in r²SCAN+rVV10 by our DFT code.", "cubic_cell_side_angstrom": 12.202, "positions_angstrom": {"H": [[11.65, 9.15, 2.66], [9.95, 0.19, 2.22], [0.34, 5.12, 10.57], [1.94, 4.06, 10.57], [11.14, 0.21, 0.09], [3.84, 10.73, 4.12], [9.71, 10.64, 11.7], [12.05, 1.75, 8.84], [1.43, 11.85, 11.23], [2.12, 3.07, 3.43], [1.04, 10.79, 6.95], [4.17, 0.62, 12.18], [11.88, 9.8, 11.89], [8.07, 10.55, 3.58], [0.05, 5.65, 6.26], [7.57, 5.98, 7.77], [4.39, 2.38, 2.99], [2.46, 2.78, 5.83], [2.25, 8.03, 5.98], [2.69, 1.75, 10.63], [11.58, 9.57, 5.43], [1.87, 10.73, 9.22], [11.06, 0.07, 10.11], [2.21, 7.65, 11.53], [0.79, 7.76, 9.88], [1.88, 2.62, 8.18], [10.25, 11.04, 4.07], [5.31, 3.94, 0.13], [9.41, 8.89, 3.42], [11.97, 2.74, 6.45], [1.2, 0.8, 6.74], [1.56, 8.86, 4.03], [1.26, 11.13, 4.62], [12.03, 7.17, 11.89], [11.94, 3.78, 3.93], [7.77, 7.58, 6.59], [3.04, 10.35, 10.92], [0.43, 2.63, 11.73]], "N": [[2.73, 2.54, 0.95], [2.69, 4.52, 11.08], [2.6, 10.1, 1.98], [11.68, 2.12, 1.89], [3.66, 7.5, 3.31], [9.73, 9.66, 11.4], [10.51, 3.91, 0.08], [0.06, 1.2, 4.41], [0.22, 11.59, 2.21], [3.57, 5.25, 1.46], [2.56, 0.53, 3.05], [0.59, 9.62, 0.09], [1.69, 12.14, 12.17], [0.9, 4.61, 1.17], [1.35, 7.48, 1.79], [9.06, 9.33, 5.77]], "Si": [[11.24, 0.46, 1.54], [8.94, 6.15, 4.58], [4.43, 10.71, 10.58], [10.65, 6.1, 2.86], [5.56, 9.89, 5.32], [1.0, 12.19, 3.62], [0.74, 10.35, 8.34], [9.03, 3.05, 7.77], [6.95, 8.6, 1.12], [6.82, 11.29, 3.9], [5.26, 5.17, 0.95], [9.6, 5.92, 9.67], [7.95, 3.5, 2.3], [2.51, 4.23, 0.57], [5.77, 3.71, 9.41], [0.71, 5.86, 7.59], [3.87, 5.09, 9.92], [5.0, 7.81, 4.43], [8.13, 4.1, 9.64], [5.27, 6.95, 9.89], [7.39, 9.62, 8.72], [6.4, 6.81, 11.91], [10.26, 7.78, 8.47], [8.53, 1.23, 12.05], [0.46, 8.02, 8.46], [7.25, 12.04, 10.85], [10.35, 10.42, 5.41], [1.01, 7.95, 0.15], [9.67, 2.97, 11.05], [10.97, 2.74, 9.09], [2.97, 2.15, 2.63], [6.21, 1.9, 11.19], [2.83, 1.23, 12.02], [3.19, 5.77, 3.1], [9.38, 7.7, 6.28], [6.42, 5.1, 2.94], [4.16, 10.22, 7.2], [8.74, 6.47, 11.79], [2.89, 3.14, 7.22], [7.07, 7.29, 3.33], [9.08, 2.51, 4.08], [12.01, 3.33, 0.69], [2.32, 8.53, 2.8], [4.96, 2.24, 7.74], [6.74, 1.83, 1.21], [9.5, 9.6, 9.67], [11.39, 2.44, 3.57], [4.82, 4.62, 4.56], [6.05, 10.62, 0.11], [11.71, 4.89, 9.36], [3.02, 5.44, 7.68], [6.13, 5.76, 8.04], [6.97, 11.87, 8.57], [10.39, 8.4, 2.43], [7.49, 9.23, 6.49], [10.91, 11.3, 8.99], [8.29, 0.91, 7.12], [5.72, 11.99, 1.96], [6.09, 2.9, 5.69], [7.43, 1.09, 4.94], [4.65, 12.14, 8.56], [1.3, 10.85, 1.05], [2.77, 8.23, 7.39], [5.16, 9.1, 9.08], [9.2, 8.56, 0.45], [9.49, 4.88, 1.11], [3.59, 11.35, 2.78], [0.87, 5.88, 2.4], [12.14, 1.29, 6.15], [10.39, 12.17, 6.93], [4.79, 6.26, 6.23], [8.36, 4.04, 5.71]]}}, "density": {"method": "It's an input.", "g_per_cm3": 2.09}, "pressure": {"method": "The static pressure at that density, in r²SCAN+rVV10 by our DFT code.", "known_error": "It was within 1.5 GPa of VASP's in 19 films. It depends on the quench, and isn't a prediction of a deposited film's stress.", "gpa": 1.0}, "thermal_conductivity": {"method": "Calculated by the harmonic theory of Allen and Feldman, in r²SCAN+rVV10 without spin, by our plane-wave PAW DFT code. That relaxed the cell's atoms again at its volume, to 0.003 eV/Å, and found its force constants by perturbation theory, at 500 eV and the k-point (¼, ¼, ¼). They were interpolated to 4×4×4 wavevectors, with the long-ranged forces of the Born charges. A mode's diffusivity sums its couplings to the others by the heat flux, and we gave that sum's delta function a Gaussian's standard deviation of 1.2 meV, which is four spacings of the lower half of the modes. The modes have Bose–Einstein statistics, and the structure is frozen at every temperature. Anharmonicity, the long free paths of sound waves, any electrons' heat and a film's interfaces are left out.", "known_error": "It failed its check, and can read far too low. For 17 films of silicon nitride, silicon and carbon at room temperature, it gave a median 0.7 of the measured value, and 0.4 to 1.0 for eight in ten. It told them apart no better than one constant does. Hydrogenated silicon came out at a third of the measured value, and a bulk diamond-like carbon at under a tenth. Three carbon films read 0.8 to 1.5 at room temperature, and 0.4 to 0.9 at 100 K.", "cautions": ["Some of these results are doubtful; see the notes after them."], "at_300_k_w_per_m_k": 0.551, "along_x_y_and_z_at_300_k_w_per_m_k": [0.522, 0.603, 0.528], "by_temperature_w_per_m_k": {"100 K": 0.332, "150 K": 0.43, "200 K": 0.489, "250 K": 0.526, "300 K": 0.551, "400 K": 0.58, "500 K": 0.596, "600 K": 0.606}, "notes_on_the_results": {"cautions": ["In this cell, halving or doubling the Gaussian changes the value at 100 K by 10%."]}}, "dielectric_response": {"method": "Perturbation theory in r²SCAN+rVV10 by our DFT code, on a shifted 2×2×2 mesh, with the ions' part from the harmonic modes at Γ. One soft mode can dominate that part in a cell.", "known_error": "These weren't checked against measurements, and defect levels in a quenched cell's gap can inflate them. In 16 cells the electronic constant was a median 7% above that of a method in VASP, and the static one 11%.", "electronic_dielectric_constant": 11.6, "static_dielectric_constant": 14.6, "mean_born_charges_e": {"H": -0.46, "N": -2.85, "Si": 0.88}}, "run_times": ["r²SCAN+rVV10 relaxation, perturbation theory with a field and Allen–Feldman sums in our DFT code (126 atoms): 1,816 s on 16 vCPUs (AMD EPYC)."]}